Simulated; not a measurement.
{"series": "CCHCH(O)CCC* → CCCCHO* + CHC*, on the clean faces of conductors", "what_changes": "the face", "about": "These values are gathered from the members' own records, and the series may have further members that aren't given here. A pair of members is compared in the methods that have both. The methods disagree on it if two put it in opposite orders, each by more than any stated margin, and it's otherwise too close to tell if one is within that margin. Signs are counted likewise. A percentage is null where the mean size is within the margin. Agreement between methods doesn't show that they're right.", "quantities": [{"quantity": "the reaction's energy, in eV", "methods_and_checks": ["Plane-wave PAW DFT. rev-vdW-DF2 made the structures and vibrations, from starts that learned potentials proposed, and r²SCAN+rVV10, optB88-vdW and RPBE are single points on those structures. optB88-vdW is close kin to rev-vdW-DF2, so their agreement shows little, and RPBE has no dispersion, so it binds large fragments too weakly. A star marks what is adsorbed. Each fragment is alone in its cell on a clean face, where a film that grows is crowded and rough. Energies are electronic, with no zero-point energy unless they say so. Against 9 binding energies of H, O and small molecules on Ru, Rh and Ir, derived from measurements, the mean absolute error was 0.33 eV (29% of the mean size) in rev-vdW-DF2, 0.49 (43%) in r²SCAN+rVV10, 0.33 (29%) in optB88-vdW and 0.29 (25%) in RPBE. In rev-vdW-DF2, all of them were too strong. RPBE's error is mostly that of NH₃ and two alkanes, which it binds too weakly or not at all. In rev-vdW-DF2, 7 differences between them of over 0.2 eV (0.61 on average) were 25% off, and 100% had the right sign. So rev-vdW-DF2 missed our pass mark (0.2 eV and 25%, with differences under 50% off and 85% right in sign). Trends between faces are barely tested. No measured case had a halogen, a precursor or a large ligand, or was on Mo or a compound."], "members": [{"member": "Mo(110)", "rev-vdW-DF2": -1.0, "r²SCAN+rVV10": -1.13, "optB88-vdW": -1.01, "RPBE": -1.08}, {"member": "Ru(10-11)", "rev-vdW-DF2": -0.65, "r²SCAN+rVV10": -0.74, "optB88-vdW": -0.64, "RPBE": -0.76}], "agreement": {"margin": 0.05, "all methods but RPBE": {"on_each_member's_sign": {"agree": 2, "disagree": 0}, "on_each_pair's_order": {"agree": 1, "disagree": 0}}, "all methods": {"on_each_member's_sign": {"agree": 2, "disagree": 0}, "on_each_pair's_order": {"agree": 1, "disagree": 0}}, "r²SCAN+rVV10 against rev-vdW-DF2": {"on_each_member's_sign": {"agree": 2, "disagree": 0}, "on_each_pair's_order": {"agree": 1, "disagree": 0}, "mean_difference": -0.11, "mean_absolute_difference_as_percent_of_the_mean_size": 13.3, "mean_absolute_difference_in_changes_between_members_as_percent_of_their_mean_size": 11.4}, "optB88-vdW against rev-vdW-DF2": {"on_each_member's_sign": {"agree": 2, "disagree": 0}, "on_each_pair's_order": {"agree": 1, "disagree": 0}, "mean_difference": 0.0, "mean_absolute_difference_as_percent_of_the_mean_size": 1.2, "mean_absolute_difference_in_changes_between_members_as_percent_of_their_mean_size": 5.7}, "RPBE against rev-vdW-DF2": {"on_each_member's_sign": {"agree": 2, "disagree": 0}, "on_each_pair's_order": {"agree": 1, "disagree": 0}, "mean_difference": -0.095, "mean_absolute_difference_as_percent_of_the_mean_size": 11.5, "mean_absolute_difference_in_changes_between_members_as_percent_of_their_mean_size": 8.6}}}, {"quantity": "the barrier, as the rise from the reactants to the highest of them, the top and the products, in eV", "methods_and_checks": ["Plane-wave PAW DFT. rev-vdW-DF2 made the structures and vibrations, from starts that learned potentials proposed, and r²SCAN+rVV10, optB88-vdW and RPBE are single points on those structures. optB88-vdW is close kin to rev-vdW-DF2, so their agreement shows little, and RPBE has no dispersion, so it binds large fragments too weakly. A star marks what is adsorbed. Each fragment is alone in its cell on a clean face, where a film that grows is crowded and rough. Energies are electronic, with no zero-point energy unless they say so. Against 15 barriers of small molecules on Ru, Rh, Ir and NiAl, derived from measurements (three are those of functionals that match molecular beams, one of them RPBE), the mean absolute error was 0.41 eV (46% of the mean size) in rev-vdW-DF2, 0.50 (55%) in r²SCAN+rVV10, 0.35 (39%) in optB88-vdW and 0.16 (18%) in RPBE. On average rev-vdW-DF2 put the 7 from the gas 0.56 eV (77%) too low, the 5 splittings on the surface 0.29 eV (31%) too low and the 3 recombinations 0.28 eV (22%) too high. In rev-vdW-DF2, 29 differences between them of over 0.2 eV (0.87 on average) were 58% off, and 86% had the right sign. So rev-vdW-DF2 missed our pass mark (0.2 eV and 25%, with differences under 50% off and 85% right in sign). RPBE met it. Trends between faces are barely tested. No measured case had a halogen, a precursor or a large ligand, or was on Mo or a silicide."], "members": [{"member": "Mo(110)", "rev-vdW-DF2": 0.41, "r²SCAN+rVV10": 0.36, "optB88-vdW": 0.41, "RPBE": 0.4}, {"member": "Ru(10-11)", "rev-vdW-DF2": 0.7, "r²SCAN+rVV10": 0.73, "optB88-vdW": 0.7, "RPBE": 0.71}], "agreement": {"margin": 0.05, "all methods but RPBE": {"on_each_member's_sign": {"agree": 2, "disagree": 0}, "on_each_pair's_order": {"agree": 1, "disagree": 0}}, "all methods": {"on_each_member's_sign": {"agree": 2, "disagree": 0}, "on_each_pair's_order": {"agree": 1, "disagree": 0}}, "r²SCAN+rVV10 against rev-vdW-DF2": {"on_each_member's_sign": {"agree": 2, "disagree": 0}, "on_each_pair's_order": {"agree": 1, "disagree": 0}, "mean_difference": -0.01, "mean_absolute_difference_as_percent_of_the_mean_size": 7.2, "mean_absolute_difference_in_changes_between_members_as_percent_of_their_mean_size": 27.6}, "optB88-vdW against rev-vdW-DF2": {"on_each_member's_sign": {"agree": 2, "disagree": 0}, "on_each_pair's_order": {"agree": 1, "disagree": 0}, "mean_difference": 0.0, "mean_absolute_difference_as_percent_of_the_mean_size": 0.0, "mean_absolute_difference_in_changes_between_members_as_percent_of_their_mean_size": 0.0}, "RPBE against rev-vdW-DF2": {"on_each_member's_sign": {"agree": 2, "disagree": 0}, "on_each_pair's_order": {"agree": 1, "disagree": 0}, "mean_difference": 0.0, "mean_absolute_difference_as_percent_of_the_mean_size": 1.8, "mean_absolute_difference_in_changes_between_members_as_percent_of_their_mean_size": 6.9}}}]}